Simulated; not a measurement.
{"formula": "Fe4O(PO4)2", "space_group": "P2_1/c", "property": "relaxed structure and formation energy", "method": {"name": "r²SCAN+U (U = 2.5 eV on Fe)", "program": "dft", "known_error": "On oxides and halides with a U in our tests, it missed measured formation enthalpies by 0.03 eV per atom and volumes by 1% on average. Its competing phases and elements may have used any of our builds. Put on one zero, their energies agreed within 0.13 meV per atom in nine of ten, but about one magnetic run in fifty ended in another state."}, "notes": ["A learned potential took the relaxation's first steps, and DFT finished it. No distortion of lower symmetry was looked for, except any that an order of spins or orbitals brings, so the crystal may be unstable against one.", "The hull is built from a list of measured and predicted phases of these elements, in the same method. Most of those were relaxed by a learned potential and then loosely by DFT, which in a few left the potential's cell as it was.", "The energies of the metals with a U, and of O₂, F₂ and Cl₂, each have a shift that is fitted to measured formation enthalpies.", "A label such as Fe1 counts that element's sites, in the structure's order.", "The formation energy is relative to Fe's fitted energy, black P (measured enthalpies usually start from red P or else from white P, which lies higher) and O₂'s fitted energy.", "Our list of phases has no other structure of this formula, so none was compared.", "In our tests on oxides, the gap in r²SCAN with a U missed measured ones by 0.5 eV on average, and was about as often too wide as too narrow.", "r²SCAN+U can choose the wrong magnetic order, or give one to a crystal that really has none."], "caution": "Some of these results are doubtful; see the notes after them.", "structure": {"cell": {"a": 6.608, "b": 11.323, "c": 9.326, "beta": 104.19}, "sites": [["Fe", "4e", 0.0271, 0.1329, 0.3189], ["Fe", "4e", 0.2698, 0.119, 0.7505], ["Fe", "4e", 0.3218, 0.6037, 0.4665], ["Fe", "4e", 0.4511, 0.5935, 0.1195], ["P", "4e", 0.2033, 0.1721, 0.075], ["P", "4e", 0.2601, 0.6285, 0.8149], ["O", "4e", 0.0059, 0.1071, 0.0845], ["O", "4e", 0.0397, 0.6689, 0.742], ["O", "4e", 0.1684, 0.2013, 0.5146], ["O", "4e", 0.2564, 0.5581, 0.2383], ["O", "4e", 0.2702, 0.5064, 0.8959], ["O", "4e", 0.3236, 0.1949, 0.2398], ["O", "4e", 0.3355, 0.0969, 0.9928], ["O", "4e", 0.3655, 0.712, 0.9433], ["O", "4e", 0.3899, 0.6179, 0.6986]], "relaxed_in": "r²SCAN+U (U = 2.5 eV on Fe)", "before_relaxation": {"source": "a measured one from the Crystallography Open Database", "space_group": "P2_1/c", "cell": {"a": 6.564, "b": 11.271, "c": 9.383, "beta": 103.95}, "sites": [["Fe", "4e", 0.0278, 0.133, 0.3204], ["Fe", "4e", 0.2688, 0.118, 0.7476], ["Fe", "4e", 0.3183, 0.6032, 0.4674], ["Fe", "4e", 0.4525, 0.5959, 0.1181], ["P", "4e", 0.2042, 0.1714, 0.0745], ["P", "4e", 0.2605, 0.6294, 0.8159], ["O", "4e", 0.0044, 0.1063, 0.0813], ["O", "4e", 0.0398, 0.6691, 0.7429], ["O", "4e", 0.1726, 0.2023, 0.5142], ["O", "4e", 0.2514, 0.5587, 0.2327], ["O", "4e", 0.27, 0.5077, 0.8967], ["O", "4e", 0.3202, 0.1929, 0.2384], ["O", "4e", 0.3376, 0.0946, 0.9929], ["O", "4e", 0.363, 0.7141, 0.9428], ["O", "4e", 0.3929, 0.6182, 0.7024]]}}, "values": {"formation_energy_eV_per_atom": -2.056, "energy_above_hull_meV_per_atom": 5, "band_gap_eV": 2.54, "gap_is_direct": true, "least_direct_gap_eV": 2.54, "density_g_per_cm3": 4.22, "volume_Å3_per_atom": 11.27, "magnetic_order": "ferrimagnetic", "kind_of_order_is_decided_in_this_method": true, "net_moment_μB_per_formula_unit": 8.0, "dimensions_of_bonding": 3, "is_polar": false, "nearest_neighbours_Å": {"P–O": 1.52, "Fe–O": 1.93}, "neighbours": {"Fe1 and Fe2": "6 O at 1.99 to 2.36 Å", "Fe3": "6 O at 2.10 to 2.28 Å [FeO₆ octahedron, angles 80 to 100°]", "Fe4": "5 O at 1.93 to 2.35 Å [distorted FeO₅ trigonal bipyramid]", "P1 and P2": "4 O at 1.52 to 1.57 Å", "O1, O2, O8 and O9": "1 P at 1.52 to 1.55 Å and 2 Fe at 2.09 to 2.33 Å", "O3": "1 P at 1.54 Å and 2 Fe at 1.99 and 2.33 Å", "O4": "4 Fe (1 at 1.93, 2 at 2.01 and 1 at 2.13 Å)", "O5, O6 and O7": "1 P at 1.55 to 1.57 Å and 3 Fe at 2.07 to 2.36 Å"}, "shortest_distances_of_other_pairs_Å": {"Fe–Fe": 3.07}, "lowest_mixture_of_other_formulas": [{"formula": "Fe3(PO4)2", "space_group": "P2_1/c", "share_of_atoms": 0.867, "formation_energy_eV_per_atom": -2.156, "structure_is_from": "the Materials Project"}, {"formula": "Fe3O4", "space_group": "Imma", "share_of_atoms": 0.117, "formation_energy_eV_per_atom": -1.65, "structure_is_from": "the Materials Project"}, {"formula": "Fe", "share_of_atoms": 0.017}], "energy_above_that_mixture_meV_per_atom": 5}, "measured": ["Measured at an unlisted temperature: a = 6.564 Å, b = 11.271 Å, c = 9.383 Å and β = 103.95° (Bouchdoug et al., Journal of Solid State Chemistry 42, 149, 1982; COD 1534301). The relaxed volume is 0.4% larger. In the measured cell, the relaxed fractional coordinates put every atom within 0.06 Å of its measured place.", "Measured: volume 11.23 Å³/atom (diffraction)."], "notes_on_the_results": {"notes": ["Through their 6 O, Fe1 and Fe2 each share edges with 3 Fe and 1 P, and corners with 4 Fe (Fe–O–Fe 102 to 138°) and 3 P. Through its 6 O, Fe3 shares edges with 4 Fe, and corners with 2 Fe (Fe–O–Fe 121 to 125°) and 5 P. Through its 5 O, Fe4 shares edges with 2 Fe and 1 P, and corners with 6 Fe (Fe–O–Fe 102 to 138°) and 2 P. Through its 4 O, P1 shares edges with 2 Fe, and corners with 6 Fe. Through its 4 O, P2 shares an edge with 1 Fe, and corners with 7 Fe.", "The relaxed crystal is itself among the listed phases, one from the Materials Project, and the Materials Project or the COD lists a sample in its space group.", "The lowest calculated mixture of competing phases rests on the fitted energy of Fe, with which that metal's compounds are usually off by 0.1 eV for each of its atoms, and seldom by over 0.3. Alloys and other metal-rich compounds of Fe are left out in r²SCAN+U, and one of them might lower the mixture.", "Occupations of the d shells' natural orbitals, out of 1 for each spin, with U = 2.5 eV on Fe: Fe1, majority 1.00 × 3, 0.99 × 2 and minority 0.99, 0.10, 0.09, 0.04, 0.03; Fe2, majority 1.00 × 4, 0.99 and minority 0.99, 0.12, 0.07, 0.04, 0.03; Fe3, majority 1.00 × 3, 0.99 × 2 and minority 0.99, 0.11, 0.07, 0.03 × 2; Fe4, majority 1.00 × 3, 0.99 × 2 and minority 0.98, 0.11, 0.08, 0.06, 0.05.", "The electrons with a U may settle in several states, and this is the lowest that a search found in this cell.", "The band gap is direct, at Γ. Both edges of the gap belong to the minority spin."]}, "run_times": {"relaxation_and_ground_state": ["The learned potential PET-OMat, first guess at the structure, which DFT may not use (60 atoms): 11 s on 4 vCPUs (AMD EPYC).", "r²SCAN+U single point, 99 runs: from 22 s (60 atoms, 12 k-points, spin-polarised, light settings) to 3.3 min (60 atoms, 60 k-points, spin-polarised) on 16 vCPUs, summing to 2.3 h.", "r²SCAN+U search for the lowest filling of the orbitals (60 atoms, 4 k-points, spin-polarised, light settings): 21 min on 16 vCPUs (AMD EPYC).", "r²SCAN+U search for the lowest filling of the orbitals (60 atoms, 4 k-points, spin-polarised, light settings): 3.2 min on 4 vCPUs (AMD EPYC).", "r²SCAN+U relaxation, 4 runs (60 atoms, spin-polarised): from 1.8 min (20 k-points, 5 steps) to 2.8 min (12 k-points, 9 steps) on 16 vCPUs (AMD EPYC), summing to 8.7 min.", "r²SCAN+U single point with band energies, 2 runs (60 atoms, 60 k-points, spin-polarised): 73 s (bands at 5 k-points) and 2.5 min (bands at 68 k-points) on 16 vCPUs (AMD EPYC).", "Together these used 46 vCPU-hours."]}}